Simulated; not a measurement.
{"formula": "Cs2CuI3Br", "space_group": "Immm", "property": "magnetic ground state among collinear orders", "method": {"name": "r²SCAN+rVV10", "program": "dft", "known_error": "On oxides and halides that come out as metals without a U in our tests, it told rightly whether a magnet has a net moment or is an antiferromagnet in 25 of 44, and gave moments to 32 of 38 that have no magnetic order. Its competing phases and elements may have used any of our builds. Put on one zero, their energies agreed within 0.13 meV per atom in nine of ten, but about one magnetic run in fifty ended in another state."}, "notes": ["The moments are spins alone, and a site's is that within a sphere whose radius is about 0.4 of its atom's shortest bond.", "A label such as I2 counts that element's sites, in the structure's order.", "The values with spin–orbit coupling rest on a further run, with no atom moved and the spins started along c. All the others leave it out.", "r²SCAN binds monovalent Cu in halides too weakly against divalent Cu and the metal, by 0.3 to 0.5 eV for each Cu atom in our tests against measurement. So it makes the real CuCl, CuBr and CuI unstable, and halides with less Cu too stable.", "Without a U, r²SCAN+rVV10 can turn an insulating oxide or halide with moments into a metal.", "r²SCAN+rVV10 can give a metal moments that are too large, or that the real one lacks, and can choose the wrong order."], "caution": "Some of these results are doubtful; see the notes after them.", "values": {"magnetic_order": "ferromagnetic", "kind_of_order_is_decided_in_this_method": false, "net_moment_μB_per_formula_unit": 0.46, "magnetisation_T": 0.019, "site_moments_μB": {"Cu": 0.2, "I2": 0.04, "Br": 0.07}, "spin_polarisation_at_fermi_level_percent": -20, "with_spin_orbit": {"sizes_of_spin_moments_μB": {"Cu": 0.12}, "net_spin_moment_μB_per_formula_unit": 0.25}, "without_it_on_the_same_k_points": {"sizes_of_spin_moments_μB": {"Cu": 0.26}, "net_spin_moment_μB_per_formula_unit": 0.6}, "list_of_orders": [{"order": "parallel spins", "energy_meV_per_magnetic_atom": 0}, {"order": "spins opposed in all of the Cu–Cu pairs at 5.51 Å and all at 5.62 Å", "energy_meV_per_magnetic_atom": 3.4}, {"order": "no moments", "energy_meV_per_magnetic_atom": 4.8}, {"order": "spins opposed in all of the Cu–Cu pairs at 5.51 Å and none at 5.62 Å", "energy_meV_per_magnetic_atom": 10.3}]}, "structure": {"cell": {"a": 5.508, "b": 5.612, "c": 17.994}, "sites": [["Cs", "4i", 0, 0, 0.3625], ["Cu", "2a", 0, 0, 0], ["I", "2b", 0, 0.5, 0.5], ["I", "4i", 0, 0, 0.1499], ["Br", "2d", 0.5, 0, 0.5]], "relaxed_in": "r²SCAN+rVV10", "starting_structure": "a calculated one from the Alexandria database"}, "ground_state": {"method": "r²SCAN+rVV10", "program": "dft", "energy_above_hull_meV_per_atom": 55}, "notes_on_the_results": {"notes": ["By their coarse meshes of k-points, the list's energies can be several meV off.", "The polarisation is averaged over about 0.1 eV, and is negative since it favours the minority spin.", "The magnetic order is undecided, since a rougher run with opposed spins, which are slight within the atomic spheres, ended near or below parallel spins and wasn't followed up. The values are for the lowest of the other states. The pairs that I or Br bridges at over 140° are Cu–I–Cu at 5.51 Å (180°); and Cu–Br–Cu at 5.61 Å (180°).", "No state is clearly lower than this one, of those found from 11 collinear starts. The list's distances and energies, per Cu, are from rougher runs with fewer k-points, on the structure relaxed from parallel spins. With the two compared states relaxed and with the full k-points, the best other state lies 6.6 meV per Cu higher. One rougher run, whose opposed spins are slight within the atomic spheres, ended level with parallel spins, and isn't counted among the other states. So parallel spins may lead by less or not at all."]}}